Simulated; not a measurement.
{"formula": "LiInUCl6", "space_group": "P-31c", "property": "electric field gradients and quadrupole couplings", "method": {"name": "r²SCAN+U (U = 1 eV on uranium)", "program": "dft", "known_error": "In our tests on 74 crystals, none a known magnet or with a U, 83 quadrupole couplings lay typically 10% from the measured ones, but small ones can be far off, and in four salts with nearly degenerate d orbitals Fe's Mössbauer splittings were mostly 1.6 to 3 times too large."}, "notes": ["The gradients are for atoms at rest. Vzz is the tensor's principal value of largest size. A coupling is the size of eQVzz/h, for the isotope's tabulated quadrupole moment Q (Stone, IAEA, INDC(NDS)-0833, 2021).", "Spin–orbit coupling is left out, which can move the gradients at and beside In and U. In our tests it moved some heavy elements' by next to nothing, and Bi's in Bi₂Se₃ by over half.", "The gradients are those of the magnetic state, whose order, uneven filling of the orbitals or slight distortion can give a site a gradient or an asymmetry that the structure's symmetry forbids. Where it makes a site's atoms differ, the largest is given. An NQR line leaves out the hyperfine field of that order, which would split it.", "The remaining notes are on the crystal's structure and ground state.", "The ground state's moments on uranium are the spins alone, without the orbital moments that spin–orbit coupling brings. The real moments on uranium, and their order, may be quite different, or they may vanish.", "In our tests on UO₂, CeO₂ and CeF₃, the gap in r²SCAN+U was about 1 to 3 eV too narrow (against the measured gaps in Chen and Kaltsoyannis, J. Phys. Chem. C 126, 11426, 2022; Lukens et al., Chemical Science, 2023; and Itoh et al., Journal of Luminescence, 2009).", "With spin–orbit coupling a gap in r²SCAN+U is usually too narrow, so it needn't be nearer the real one than the gap without.", "r²SCAN+U can choose the wrong magnetic order, or give one to a crystal that really has none."], "caution": "Some of these results are doubtful; see the notes after them.", "structure": {"cell": {"a": 6.749, "c": 13.977}, "sites": [["Li", "2c", "1/3", "2/3", 0.25], ["In", "2b", 0, 0, 0], ["U", "2d", "2/3", "1/3", 0.25], ["Cl", "12i", 0.0041, 0.3697, 0.1419]], "relaxed_in": "r²SCAN+U (U = 1 eV on uranium)", "starting_structure": "a calculated one from the Alexandria database"}, "values": {"sites": {"Li": {"Vzz_1e21_V_per_m2": -0.014, "asymmetry": 0.0, "isotope": "7Li", "quadrupole_coupling_size_MHz": 0.013, "highest_NQR_line_MHz": 0.007}, "In": {"Vzz_1e21_V_per_m2": -1.3, "asymmetry": 0.0, "isotope": "115In", "quadrupole_coupling_size_MHz": 24.4, "highest_NQR_line_MHz": 4.06}, "U": {"Vzz_1e21_V_per_m2": null}, "Cl": {"Vzz_1e21_V_per_m2": 3.61, "asymmetry": 0.97, "Vzz_axis": "at 86° to its shortest bond (to Li)", "isotope": "35Cl", "quadrupole_coupling_size_MHz": 7.12, "highest_NQR_line_MHz": 4.08}}}, "ground_state": {"method": "r²SCAN+U", "program": "dft", "energy_above_hull_meV_per_atom": 61, "magnetic_order": "ferromagnetic", "kind_of_order_is_decided_in_this_method": false}, "notes_on_the_results": {"notes": ["In 10²¹ V/m², Vzz comes out as +9.61 (asymmetry 0.00) at U. That isn't given as a value, since the f shell may be partly filled, and this calculation can't be relied on for which of its orbitals are filled.", "By Löwdin's projections, Cl's p orbital along the axis of Vzz holds 1.73 electrons, and the two across it 1.84 each on average. These counts move charge from anions to cations, so they compare only between sites with like neighbours, and to about 0.03 electron. In our tests an imbalance of under 0.2 electron followed the gradient poorly.", "Where the asymmetry is near 1, Vzz's sign and axis say little.", "The remaining notes are on the crystal's structure and ground state.", "The magnetic order is undecided, since the lowest states are too close to rank with confidence.", "The gap depends on the order: in r²SCAN+U and on the same k-points, another state, with opposed spins and no net moment, has a gap that is 0.12 eV wider.", "The electrons with a U may settle in several states, and this is the lowest that a search found in this cell."]}, "run_times": {"this_property": ["r²SCAN+U single point with electric field gradients (18 atoms, 75 k-points, spin-polarised): 30 s on 16 vCPUs (Intel Xeon).", "r²SCAN+U single point (18 atoms, 75 k-points, spin-polarised): 24 s on 16 vCPUs (AMD EPYC).", "Together these used 14 vCPU-minutes."]}}